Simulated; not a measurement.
{"formula": "Na3SbO3", "space_group": "I-43m", "property": "shifts of the vibrations at Γ with pressure", "method": {"name": "harmonic modes at Γ, from force constants by perturbation theory in r²SCAN, in cells with 2% less and more volume, with the shape and atoms relaxed", "program": "The DFT code, with our own scripts for the modes and their slopes", "known_error": "In our tests on 14 insulators without moments, half of 62 measured slopes, all under 10 cm⁻¹ per GPa, were met within 0.4, and nine in ten within 1.1."}, "notes": ["A Grüneisen parameter is −d ln ν/d ln V, and a slope is that times the frequency over the bulk modulus, both at zero pressure and 0 K.", "In our tests, two codes' Grüneisen parameters differed by up to 0.15 for lines above 170 cm⁻¹, and mostly by up to 0.4 for those from 90 to 150, and none under 90 was compared. For a line near 90 cm⁻¹ that pressure softens fast, they were −5.9 and −4.4.", "Polar modes are taken at their transverse frequencies.", "The values leave out spin–orbit coupling.", "The remaining notes are on the crystal's structure and ground state.", "The gap in r²SCAN is typically 20 to 30% too narrow, by our tests."], "structure": {"cell": {"a": 9.465}, "sites": [["Na", "24g", 0.1216, 0.1216, 0.3972], ["Sb", "8c", 0.3547, 0.3547, 0.3547], ["O", "24g", 0.1304, 0.1304, 0.6486]], "relaxed_in": "r²SCAN", "starting_structure": "a calculated one from the Materials Project"}, "values": {"highest_mode_slope_cm-1_per_GPa": 6.8, "highest_mode_gruneisen_parameter": 0.46, "least_gruneisen_parameter_of_modes_from_50_cm-1": 0.1, "modes": [{"frequency_cm-1": 87, "symmetry": "T1", "allowed_in": "neither Raman nor infrared", "gruneisen_parameter": 0.1, "slope_cm-1_per_GPa": 0.3, "kinetic_energy_and_motion": "Sb 79%, O 15%; shifts SbO₃ groups"}, {"frequency_cm-1": 101, "symmetry": "T2", "allowed_in": "Raman and infrared", "gruneisen_parameter": 0.9, "slope_cm-1_per_GPa": 2.1, "kinetic_energy_and_motion": "Sb 73%; shifts SbO₃ groups"}, {"frequency_cm-1": 102, "symmetry": "E", "allowed_in": "Raman", "gruneisen_parameter": 2.1, "slope_cm-1_per_GPa": 4.7, "kinetic_energy_and_motion": "Sb 80%; shifts SbO₃ groups"}, {"frequency_cm-1": 106, "symmetry": "A1", "allowed_in": "Raman", "gruneisen_parameter": 0.6, "slope_cm-1_per_GPa": 1.5, "kinetic_energy_and_motion": "Sb 74%, O 17%; shifts SbO₃ groups"}, {"frequency_cm-1": 148, "symmetry": "T1", "allowed_in": "neither Raman nor infrared", "gruneisen_parameter": 1.8, "slope_cm-1_per_GPa": 5.9, "kinetic_energy_and_motion": "Na 85%"}, {"frequency_cm-1": 150, "symmetry": "T2", "allowed_in": "Raman and infrared", "gruneisen_parameter": 1.5, "slope_cm-1_per_GPa": 4.8, "kinetic_energy_and_motion": "Na 69%, Sb 19%"}, {"frequency_cm-1": 162, "symmetry": "T1", "allowed_in": "neither Raman nor infrared", "gruneisen_parameter": 2.0, "slope_cm-1_per_GPa": 7.3, "kinetic_energy_and_motion": "Na 74%, O 25%"}, {"frequency_cm-1": 165, "symmetry": "A2", "allowed_in": "neither Raman nor infrared", "gruneisen_parameter": 3.2, "slope_cm-1_per_GPa": 11.7, "kinetic_energy_and_motion": "Na 84%, O 16%"}, {"frequency_cm-1": 170, "symmetry": "T2", "allowed_in": "Raman and infrared", "gruneisen_parameter": 0.86, "slope_cm-1_per_GPa": 3.2, "kinetic_energy_and_motion": "Na 83%"}, {"frequency_cm-1": 173, "symmetry": "E", "allowed_in": "Raman", "gruneisen_parameter": 1.83, "slope_cm-1_per_GPa": 6.9, "kinetic_energy_and_motion": "Na 95%"}, {"frequency_cm-1": 190, "symmetry": "T2", "allowed_in": "Raman and infrared", "gruneisen_parameter": 1.78, "slope_cm-1_per_GPa": 7.4, "kinetic_energy_and_motion": "Na 91%"}, {"frequency_cm-1": 193, "symmetry": "T1", "allowed_in": "neither Raman nor infrared", "gruneisen_parameter": 1.88, "slope_cm-1_per_GPa": 7.9, "kinetic_energy_and_motion": "O 73%, Na 27%; turns SbO₃ groups"}, {"frequency_cm-1": 197, "symmetry": "A1", "allowed_in": "Raman", "gruneisen_parameter": 1.79, "slope_cm-1_per_GPa": 7.7, "kinetic_energy_and_motion": "Na 95%"}, {"frequency_cm-1": 209, "symmetry": "T1", "allowed_in": "neither Raman nor infrared", "gruneisen_parameter": 0.99, "slope_cm-1_per_GPa": 4.5, "kinetic_energy_and_motion": "Na 86%"}, {"frequency_cm-1": 213, "symmetry": "T2", "allowed_in": "Raman and infrared", "gruneisen_parameter": 0.93, "slope_cm-1_per_GPa": 4.4, "kinetic_energy_and_motion": "Na 82%"}, {"frequency_cm-1": 229, "symmetry": "A2", "allowed_in": "neither Raman nor infrared", "gruneisen_parameter": 1.24, "slope_cm-1_per_GPa": 6.2, "kinetic_energy_and_motion": "O 84%, Na 16%; turns SbO₃ groups"}, {"frequency_cm-1": 232, "symmetry": "T1", "allowed_in": "neither Raman nor infrared", "gruneisen_parameter": 1.58, "slope_cm-1_per_GPa": 8.0, "kinetic_energy_and_motion": "Na 94%"}, {"frequency_cm-1": 236, "symmetry": "E", "allowed_in": "Raman", "gruneisen_parameter": 1.07, "slope_cm-1_per_GPa": 5.5, "kinetic_energy_and_motion": "Na 73%, O 27%"}, {"frequency_cm-1": 252, "symmetry": "T2", "allowed_in": "Raman and infrared", "gruneisen_parameter": 1.81, "slope_cm-1_per_GPa": 10.0, "kinetic_energy_and_motion": "O 51%, Na 47%"}, {"frequency_cm-1": 259, "symmetry": "E", "allowed_in": "Raman", "gruneisen_parameter": 1.75, "slope_cm-1_per_GPa": 9.9, "kinetic_energy_and_motion": "Na 83%"}, {"frequency_cm-1": 264, "symmetry": "T2", "allowed_in": "Raman and infrared", "gruneisen_parameter": 1.57, "slope_cm-1_per_GPa": 9.1, "kinetic_energy_and_motion": "Na 75%, O 23%"}, {"frequency_cm-1": 271, "symmetry": "A1", "allowed_in": "Raman", "gruneisen_parameter": 1.14, "slope_cm-1_per_GPa": 6.8, "kinetic_energy_and_motion": "Na 96%"}, {"frequency_cm-1": 274, "symmetry": "T1", "allowed_in": "neither Raman nor infrared", "gruneisen_parameter": 1.98, "slope_cm-1_per_GPa": 11.9, "kinetic_energy_and_motion": "O 76%, Na 24%; turns SbO₃ groups"}, {"frequency_cm-1": 280, "symmetry": "E", "allowed_in": "Raman", "gruneisen_parameter": 1.3, "slope_cm-1_per_GPa": 8.0, "kinetic_energy_and_motion": "O 64%, Na 35%; turns SbO₃ groups"}, {"frequency_cm-1": 332, "symmetry": "T2", "allowed_in": "Raman and infrared", "gruneisen_parameter": 1.25, "slope_cm-1_per_GPa": 9.1, "kinetic_energy_and_motion": "O 87%; bends SbO₃ groups"}, {"frequency_cm-1": 347, "symmetry": "E", "allowed_in": "Raman", "gruneisen_parameter": 0.89, "slope_cm-1_per_GPa": 6.7, "kinetic_energy_and_motion": "O 89%; bends SbO₃ groups"}, {"frequency_cm-1": 356, "symmetry": "T1", "allowed_in": "neither Raman nor infrared", "gruneisen_parameter": 1.02, "slope_cm-1_per_GPa": 8.0, "kinetic_energy_and_motion": "O 95%; bends SbO₃ groups"}, {"frequency_cm-1": 358, "symmetry": "A1", "allowed_in": "Raman", "gruneisen_parameter": 0.95, "slope_cm-1_per_GPa": 7.5, "kinetic_energy_and_motion": "O 89%; bends SbO₃ groups"}, {"frequency_cm-1": 368, "symmetry": "T2", "allowed_in": "Raman and infrared", "gruneisen_parameter": 0.77, "slope_cm-1_per_GPa": 6.2, "kinetic_energy_and_motion": "O 87%; bends SbO₃ groups"}, {"frequency_cm-1": 579, "symmetry": "T2", "allowed_in": "Raman and infrared", "gruneisen_parameter": 0.54, "slope_cm-1_per_GPa": 6.8, "kinetic_energy_and_motion": "O 88%; stretches Sb–O antisymmetrically"}, {"frequency_cm-1": 606, "symmetry": "T1", "allowed_in": "neither Raman nor infrared", "gruneisen_parameter": 0.48, "slope_cm-1_per_GPa": 6.4, "kinetic_energy_and_motion": "O 88%; stretches Sb–O antisymmetrically"}, {"frequency_cm-1": 610, "symmetry": "E", "allowed_in": "Raman", "gruneisen_parameter": 0.52, "slope_cm-1_per_GPa": 7.0, "kinetic_energy_and_motion": "O 89%; stretches Sb–O antisymmetrically"}, {"frequency_cm-1": 632, "symmetry": "T2", "allowed_in": "Raman and infrared", "gruneisen_parameter": 0.4, "slope_cm-1_per_GPa": 5.6, "kinetic_energy_and_motion": "O 93%; stretches Sb–O symmetrically"}, {"frequency_cm-1": 672, "symmetry": "A1", "allowed_in": "Raman", "gruneisen_parameter": 0.46, "slope_cm-1_per_GPa": 6.8, "kinetic_energy_and_motion": "O 92%; stretches Sb–O symmetrically"}], "bulk_modulus_GPa": 46}, "ground_state": {"method": "r²SCAN", "program": "dft", "energy_above_hull_meV_per_atom": 0, "magnetic_order": "none"}, "notes_on_the_results": {"notes": ["A separate calculation of its harmonic spectrum, by frozen waves, found no imaginary mode at its own wavevectors."]}, "run_times": {"this_property": ["r²SCAN relaxation in a fixed cell, 3 runs (28 atoms, 5×5×5 k-mesh): from 14 s (1 step) to 26 s (4 steps) on 16 vCPUs (AMD EPYC), summing to 59 s.", "r²SCAN DFPT Γ-point phonons with their ground state, 3 runs (28 atoms, 3×3×3 k-mesh): 42 to 60 s each on 16 vCPUs (Intel Xeon), summing to 2.5 min.", "Together these used 57 vCPU-minutes."]}}